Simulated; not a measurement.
{"property": "binding energies and charge levels of a defect pair", "host": "polar orthorhombic HfO₂", "formula": "HfO2", "space_group": "Pca2_1", "defect": "La on a site of Hf next to Sc on a site of Hf", "symbol": "La_Hf–Sc_Hf", "method": "The defects' values and the gaps are calculated by DFT, and not measured. The main ones are the hybrid HSE06's, with PBE0's and r²SCAN's beside them where those were obtained. The program is the DFT code, a plane-wave PAW code, at 420 eV, with one mean-value k-point in each supercell. In every functional the cell is held at r²SCAN's lattice, and the host's sites and the distances between them are r²SCAN's. At each charge r²SCAN relaxed many starts in the small cell (sites, bonds made or broken, spins and random moves), and the best of those in the main cell. HSE06 then relaxed the best few at the charges that might be stable, with further starts where a carrier might settle on one atom. PBE0, whose gap is wider, relaxed HSE06's lowest states again. Charged cells have Kumagai and Oba's correction (Phys. Rev. B 89, 195205), by our own code, with the static permittivity. Band edges are the perfect crystal's in the same functional, a hybrid's from a coarse mesh plus r²SCAN's change to a fine one, and they aren't shifted to the measured gap. As a check of the size, r²SCAN's lowest structures were relaxed again in the large cell. There is no spin–orbit coupling, dispersion term or vibrational energy. Each run's spin is collinear and fixed. Open shells with no net spin were tried only on dangling bonds in a covalent crystal, or where some moments had turned over by themselves. Holes on separate anions were mostly tried only with parallel spins, so their net spin is undecided.", "known_error": "Against 60 measured levels of pairs, most of them in Si and none a deep one in an oxide, this method's HSE06 missed by 0.09 eV on average and by at most 0.42, so close levels or spins may be in the wrong order, and 14 of the 60 came out metastable or at or beyond a band's edge. Against 18 measured binding energies HSE06 missed by 0.21 eV on average and by at most 0.74, nearly always binding too strongly. Other functionals' values weren't checked against measurements. Levels in wide-gap oxides and nitrides are probably less sure, since they move with the share of exact exchange. The large cell moved about 95% of r²SCAN's levels and bindings by 0.09 eV or less, though it tends to move a layered host's further. Searching 61 defects again, with three times the random moves, found a lower state in HSE06 for 5 of them, by 0.2 to 0.5 eV, and at 7 of 183 stable charges.", "definitions": "The two parts are nearest neighbours of their kinds of site, and an interstitial lies beside its partner or on an atom beside it. A binding energy is the separate parts' energy less the pair's, so it's positive where they attract. At a fixed charge the parts share it in the cheapest way that their counted states allow, which may leave a hole (h⁺) or an electron (e⁻) to the crystal. At a given Fermi level each has its own stable charge, and electrons come and go at that level. A neutral defect is the lowest of its neutral state and its charged ones with their carriers given to the crystal, at the band's edge or self-trapped. Each charge has the lowest sites, shape and spin that were found for it, so a level may join states on unlike sites. Levels are thermodynamic. Stable charges, structures and unlabelled values are HSE06's. A level at or just beyond an edge is of a localised state, and may lie inside the real gap, above all where HSE06's is too narrow. Another functional's values are for the same charges, from its own valence band, and may lie outside its own gap. They're left out where no such state was obtained in it, or its lowest isn't counted. A state isn't counted if a carrier has over 30% of its weight spread on the far half of the atoms, so shallow, hydrogen-like levels are missing, and such a donor or acceptor shows as charged across the gap. Nor is one in which the host breaks down at an extreme charge, by joining its anions with more holes than the parts bring or by further atoms leaving their sites, though most that have a milder charge's shape do count, as do most pairs with v_O at +2. Such states weren't searched in full. A state's energy is its cell's less the perfect cell's, with its electrons exchanged at the valence band's top and no reservoir for its atoms. Its nearest atoms are in Å from its middle. An atom's moment is the spin in its share of the cell, which can be a neighbour's dangling bond's. A small v is a vacancy.", "notes_with_values_in_HSE06_unless_they_name_another_method": ["At charges of +5 and above the search is much less sure in this polar host. In HSE06, like defects in polar HfO₂ and Hf₀.₅Zr₀.₅O₂ differed there by up to 2 eV.", "Some of these results are doubtful; see the notes after them."], "band_gap_eV": {"HSE06": 6.08, "PBE0": 6.85, "r2SCAN": 4.94}, "binding_energies": {"at_fixed_charge": [{"reaction": "La_Hf(+1) + Sc_Hf(+1) → La_Hf–Sc_Hf(+2)", "doubt": "Undecided, since in HSE06 it would move by -1.0 eV with the rearranged states that aren't counted.", "binding_eV": {"HSE06": 0.91, "PBE0": 0.91, "r2SCAN": 0.53, "r2SCAN_in_the_large_cell": 0.56}}, {"reaction": "La_Hf(+1) + Sc_Hf(0) → La_Hf–Sc_Hf(+1)", "doubt": "Undecided, since in HSE06 it would move by -0.4 eV with the rearranged states that aren't counted.", "binding_eV": {"HSE06": 1.0, "PBE0": 1.01, "r2SCAN": 0.6, "r2SCAN_in_the_large_cell": 0.63}}, {"reaction": "La_Hf(0) + Sc_Hf(0) → La_Hf–Sc_Hf(0)", "doubt": "Undecided, since in HSE06 it would move by -0.3 eV with the rearranged states that aren't counted.", "binding_eV": {"HSE06": 1.07, "PBE0": 1.07, "r2SCAN": 0.67, "r2SCAN_in_the_large_cell": 0.7}}, {"reaction": "La_Hf(-1) + Sc_Hf(-1) → La_Hf–Sc_Hf(-2)", "binding_eV": {"HSE06": -0.11, "PBE0": -0.11, "r2SCAN": -0.11, "r2SCAN_in_the_large_cell": -0.12}}], "by_fermi_level_in_HSE06": [{"fermi_level": "the host's own trapped hole's", "reaction": "La_Hf(+2) + Sc_Hf(+1) + e⁻ → La_Hf–Sc_Hf(+2)", "doubt": "Undecided, since in HSE06 it would move by -1.3 eV with the rearranged states that aren't counted.", "binding_eV": {"HSE06": 0.82}}, {"fermi_level": "mid-gap", "reaction": "La_Hf(-1) + Sc_Hf(-1) → La_Hf–Sc_Hf(-2)", "binding_eV": {"HSE06": -0.11}}, {"fermi_level": "the conduction band's bottom", "reaction": "La_Hf(-1) + Sc_Hf(-1) → La_Hf–Sc_Hf(-2)", "binding_eV": {"HSE06": -0.11}}], "between_neutral_defects_in_HSE06": {"binding_eV": {"HSE06": 1.07}, "with_their_carriers_in_the_crystal": []}}, "stable_charges_in_HSE06": [2, 1, 0, -2], "charge_transition_levels": [{"transition": "(+2/+1)", "above_valence_band_eV": {"HSE06": 0.41, "PBE0": 0.79, "r2SCAN": -0.17, "r2SCAN_in_the_large_cell": -0.17}, "below_conduction_band_in_HSE06_eV": 5.67}, {"transition": "(+1/0)", "above_valence_band_eV": {"HSE06": 0.52, "PBE0": 0.9, "r2SCAN": -0.06, "r2SCAN_in_the_large_cell": -0.07}, "below_conduction_band_in_HSE06_eV": 5.57}, {"transition": "(0/-2)", "above_valence_band_eV": {"HSE06": 1.32, "PBE0": 1.71, "r2SCAN": 0.5, "r2SCAN_in_the_large_cell": 0.53}, "below_conduction_band_in_HSE06_eV": 4.76}], "levels_of_metastable_charges_between": [{"transition": "(0/-1)", "above_valence_band_eV": {"HSE06": 1.5, "r2SCAN": 0.49}, "below_conduction_band_in_HSE06_eV": 4.59}, {"transition": "(-1/-2)", "above_valence_band_eV": {"HSE06": 1.15, "r2SCAN": 0.51}, "below_conduction_band_in_HSE06_eV": 4.94}], "parts_alone": {"La_Hf": {"stable_charges_in_HSE06": [2, 1, 0, -1], "charge_transition_levels": [{"transition": "(+2/+1)", "above_valence_band_eV": {"HSE06": 0.38, "PBE0": 0.76, "r2SCAN": -0.21, "r2SCAN_in_the_large_cell": -0.18}, "below_conduction_band_in_HSE06_eV": 5.7}, {"transition": "(+1/0)", "above_valence_band_eV": {"HSE06": 0.59, "PBE0": 0.97, "r2SCAN": 0.0, "r2SCAN_in_the_large_cell": 0.01}, "below_conduction_band_in_HSE06_eV": 5.5}, {"transition": "(0/-1)", "above_valence_band_eV": {"HSE06": 0.75, "PBE0": 1.13, "r2SCAN": 0.15, "r2SCAN_in_the_large_cell": 0.16}, "below_conduction_band_in_HSE06_eV": 5.34}]}, "Sc_Hf": {"stable_charges_in_HSE06": [1, 0, -1], "charge_transition_levels": [{"transition": "(+1/0)", "above_valence_band_eV": {"HSE06": 0.51, "PBE0": 0.89, "r2SCAN": -0.1, "r2SCAN_in_the_large_cell": -0.1}, "below_conduction_band_in_HSE06_eV": 5.58}, {"transition": "(0/-1)", "above_valence_band_eV": {"HSE06": 0.71, "PBE0": 1.1, "r2SCAN": 0.07, "r2SCAN_in_the_large_cell": 0.08}, "below_conduction_band_in_HSE06_eV": 5.37}]}}, "states": [{"method": "HSE06", "charge": 2, "stable_for_fermi_levels_eV": [0.0, 0.41], "net_spin_μB": 2, "structure": "One La lies on a 7-fold site of Hf, with 9 O at 2.29 to 3.22 Å. One Sc lies 0.50 Å from a 7-fold site of Hf, with 8 O at 1.98 to 2.54 Å. Those two atoms are 3.69 Å apart. Of the host's other atoms, these have drawn together: O–O from 2.52 to 1.45 Å. Its largest moments, in μB, are 0.62 on O, 0.55 on O, 0.39 on O and 0.33 on O.", "energy_eV": {"HSE06": 23057.813}, "of_which_Kumagai_Oba_correction_eV": -0.03, "nearest_atoms": ["La 1.43 -1.15 -0.16", "Sc -1.43 1.15 0.16", "O -1.89 -0.46 -0.89", "O -2.56 2.39 1.22", "O -0.28 0.16 1.63", "O 0.39 1.13 -0.92", "O 0.09 -2.43 1.18", "O -2.66 2.32 -1.37", "O -0.11 -2.42 -1.47", "O 2.70 -2.76 -1.44", "O 2.38 -0.11 1.82", "O 2.78 -2.69 1.19", "O 0.10 2.76 1.20", "O 3.60 -0.27 -0.91", "O -2.97 -0.21 1.54", "O 0.13 2.51 -1.31", "O 4.59 0.32 1.69", "O 5.85 0.30 -0.82"], "next_state_found": {"method": "HSE06", "higher_by_eV": {"HSE06": 0.14}, "net_spin_μB": 2, "structure": "One La lies 0.31 Å from a 7-fold site of Hf, with 8 O at 2.29 to 2.74 Å. One Sc lies 0.51 Å from a 7-fold site of Hf, with 8 O at 1.98 to 2.58 Å. Those two atoms are 3.63 Å apart. Of the host's other atoms, these have drawn together: O–O from 2.52 to 1.45 Å. Its largest moments, in μB, are 0.80 on O, 0.62 on O and 0.32 on O."}}, {"method": "HSE06", "charge": 1, "stable_for_fermi_levels_eV": [0.41, 0.52], "net_spin_μB": 1, "structure": "One La lies on a 7-fold site of Hf, with 8 O at 2.29 to 2.75 Å. One Sc lies 0.50 Å from a 7-fold site of Hf, with 8 O at 1.98 to 2.55 Å. Those two atoms are 3.64 Å apart. Of the host's other atoms, these have drawn together: O–O from 2.52 to 1.45 Å. Its largest moments, in μB, are 0.58 on O and 0.35 on O.", "energy_eV": {"HSE06": 23058.228}, "of_which_Kumagai_Oba_correction_eV": -0.061, "nearest_atoms": ["La 1.41 -1.15 -0.16", "Sc -1.41 1.15 0.16", "O -2.53 2.40 1.21", "O -1.85 -0.48 -0.89", "O -0.24 0.16 1.62", "O 0.41 1.15 -0.93", "O -2.63 2.32 -1.38", "O 0.10 -2.45 1.20", "O 3.38 -0.24 -0.97", "O -0.09 -2.45 -1.48", "O 2.70 -2.78 -1.44", "O 2.39 -0.14 1.85", "O 0.13 2.76 1.19", "O -2.93 -0.21 1.53", "O 2.80 -2.70 1.19", "O 0.15 2.53 -1.32", "O 4.62 0.29 1.66"], "next_state_found": {"method": "HSE06", "higher_by_eV": {"HSE06": 0.2}, "net_spin_μB": 1, "structure": "One La lies 0.40 Å from a 7-fold site of Hf, with 8 O at 2.28 to 2.72 Å. One Sc lies 0.52 Å from a 7-fold site of Hf, with 8 O at 1.98 to 2.58 Å. Those two atoms are 3.56 Å apart. Of the host's other atoms, these have drawn together: O–O from 2.52 to 1.45 Å. Its largest moments, in μB, are 0.59 on O and 0.30 on O."}}, {"method": "HSE06", "charge": 0, "stable_for_fermi_levels_eV": [0.52, 1.32], "net_spin_μB": 0, "structure": "One O lies between the sites, with 1 O at 1.44 Å and 2 Hf at 2.06 to 2.18 Å. One La lies 0.33 Å from a 7-fold site of Hf, with 8 O at 2.31 to 2.84 Å. One Sc lies on a 7-fold site of Hf, with 6 O at 2.01 to 2.31 Å. A 4-fold site of O is empty, 1.16 Å from the O, 4.23 Å from the La and 2.39 Å from the Sc.", "energy_eV": {"HSE06": 23058.746}, "of_which_Kumagai_Oba_correction_eV": 0, "nearest_atoms": ["O 0.18 2.16 -0.71", "La 1.27 -2.76 0.61", "Sc -1.34 -0.43 0.77", "O 0.49 3.49 -0.25", "O 0.41 -0.61 -0.24", "O -1.97 -2.11 -0.13", "O -2.61 0.70 1.90", "Hf 1.61 1.87 0.74", "O -0.52 -1.45 2.39", "Hf -1.60 2.10 -1.98", "O -2.65 0.71 -0.67", "O -0.05 -4.11 1.94", "O 0.04 1.05 1.89", "Hf 1.18 -0.34 -2.03", "O 3.30 -1.93 -0.21", "O 2.07 -1.97 2.69", "O -0.21 -4.12 -0.75", "O 0.04 1.04 -3.10", "O 2.59 -4.45 -0.71", "O -2.11 3.10 -0.16", "O 2.70 -4.39 1.93", "O -0.63 3.76 -2.67", "O 2.59 0.65 -0.69", "O 2.02 3.04 -2.69", "O -3.17 -1.97 2.35"], "next_state_found": {"method": "HSE06", "higher_by_eV": {"HSE06": 0.02}, "net_spin_μB": 0, "structure": "One La lies on a 7-fold site of Hf, with 8 O at 2.29 to 2.85 Å. One Sc lies 0.44 Å from a 7-fold site of Hf, with 8 O at 1.98 to 2.65 Å. Those two atoms are 3.65 Å apart. Of the host's other atoms, these have drawn together: O–O from 2.52 to 1.45 Å."}}, {"method": "HSE06", "charge": -1, "stable_for_fermi_levels_eV": null, "net_spin_μB": 1, "structure": "One Sc lies on a 7-fold site of Hf, with 7 O at 2.04 to 2.33 Å. One La lies on a 7-fold site of Hf, with 8 O at 2.29 to 2.93 Å. Those two atoms are 3.65 Å apart. Its largest moments, in μB, are 0.53 on O and 0.39 on O.", "energy_eV": {"HSE06": 23060.242}, "of_which_Kumagai_Oba_correction_eV": 0.212}, {"method": "HSE06", "charge": -2, "stable_for_fermi_levels_eV": [1.32, 6.08], "net_spin_μB": 0, "structure": "One La lies on a 7-fold site of Hf, with 8 O at 2.21 to 2.90 Å. One Sc lies on a 7-fold site of Hf, with 7 O at 1.99 to 2.35 Å. Those two atoms are 3.61 Å apart.", "energy_eV": {"HSE06": 23061.388}, "of_which_Kumagai_Oba_correction_eV": 0.58, "nearest_atoms": ["La -0.13 -1.28 -1.26", "Sc 0.13 1.28 1.26", "O -0.83 -0.40 0.80", "O -1.31 2.26 2.46", "O 0.66 0.31 3.11", "O 1.80 0.19 0.33", "O 1.35 2.66 2.47", "O 0.76 0.49 -2.23", "O 1.21 2.67 -0.09", "O 1.29 -2.54 0.03", "O -1.48 2.29 -0.12", "O -2.10 -0.32 -2.16", "O -1.52 -2.84 0.03", "O -1.39 -2.86 -2.66", "O 1.48 -2.51 -2.67"], "next_state_found": {"method": "HSE06", "higher_by_eV": {"HSE06": 0.08}, "net_spin_μB": 0, "structure": "One La lies on a 7-fold site of Hf, with 8 O at 2.20 to 2.99 Å. One Sc lies on a 7-fold site of Hf, with 7 O at 2.00 to 2.35 Å. Those two atoms are 3.69 Å apart."}}], "search": {"charges_tried": [-8, -7, -6, -5, -4, -3, -2, -1, 0, 1, 2], "r2SCAN_relaxations_in_the_small_cell": 597, "r2SCAN_relaxations_in_the_main_cell": 78, "HSE06_relaxations": 56}, "host_crystal": {"lattice": "relaxed in r²SCAN", "primitive_cell_Å": ["0.0000 5.0304 0.0000", "0.0000 0.0000 5.0591", "5.2463 0.0000 0.0000"], "atoms_Å": ["Hf 0.1704 1.1720 0.0018", "Hf 5.0759 3.8585 2.5313", "Hf 2.4527 1.1720 2.5313", "Hf 2.7936 3.8585 0.0018", "O 0.6975 2.1630 1.8247", "O 4.5489 2.8675 4.3542", "O 1.9257 2.1630 4.3542", "O 3.3206 2.8675 1.8247", "O 1.2181 4.8348 3.7957", "O 4.0283 0.1956 1.2662", "O 1.4051 4.8348 1.2662", "O 3.8412 0.1956 3.7957"], "static_permittivity_in_r2SCAN_xx_yy_zz": [19.2, 23.7, 22.0], "supercells": {"small": {"atoms": 96, "nearest_image_Å": 10.5}, "main": {"atoms": 144, "nearest_image_Å": 12.4, "matrix": [[-2, 1, -1], [1, -2, -1], [-1, -2, 1]], "k_point": [0.188, 0.187, -0.25]}, "large": {"atoms": 312, "nearest_image_Å": 16}}}, "notes_on_the_results": {"notes_with_values_in_HSE06_unless_they_name_another_method": ["In HSE06 this host's cell holds several electrons about 0.5 eV under the conduction band even around isovalent Zr, so a level within 0.7 eV of that band may be partly the host's own.", "La_Hf–Sc_Hf(+2) has more bonds between the host's anions than at -2, so its further holes may be held by the rearranged host as much as by the defect.", "La_Hf–Sc_Hf(+1) has more bonds between the host's anions than at -2, so its further holes may be held by the rearranged host as much as by the defect.", "La_Hf–Sc_Hf(0) has more of the host's atoms off their sites than at -2, so its further carriers may be held by the rearranged host as much as by the defect.", "As the cell gives it, La_Hf–Sc_Hf would also take the charge -6 within 0.7 eV of the conduction band. That isn't counted, as those electrons may be the host's own, and so may those of any level as near to that band.", "La_Hf–Sc_Hf(+1) has a state in which atoms of the host have joined or left their sites to take the further holes, which isn't counted. It would lie under the less positive charges for a Fermi level below 0.59 eV. The state that is given lies 0.07 eV above it.", "La_Hf(+2) has another spin within 0.1 eV, so its spin is undecided.", "As the cell gives it, La_Hf would also take the charge -3, -5 and -7 within 0.7 eV of the conduction band. That isn't counted, as those electrons may be the host's own, and so may those of any level as near to that band.", "La_Hf(-3) has a state in which atoms of the host have left their sites to take the further electrons, which isn't counted. It would lie under the more positive charges for a Fermi level above 5.87 eV.", "La_Hf(+1) has a state in which atoms of the host have joined or left their sites to take the further holes, which isn't counted. It would lie under the less positive charges for a Fermi level below 0.90 eV. The state that is given lies 0.47 eV above it.", "La_Hf(+2) has a state in which atoms of the host have joined or left their sites to take the further holes, which isn't counted. It would lie under the less positive charges for a Fermi level below 0.72 eV. The state that is given lies 0.47 eV above it.", "As the cell gives it, Sc_Hf would also take the charge -5 within 0.7 eV of the conduction band. That isn't counted, as those electrons may be the host's own, and so may those of any level as near to that band.", "Sc_Hf(+1) has a state in which atoms of the host have joined or left their sites to take the further holes, which isn't counted. It would lie under the less positive charges for a Fermi level below 0.88 eV. The state that is given lies 0.53 eV above it.", "Sc_Hf(+2) has a state in which atoms of the host have joined or left their sites to take the further holes, which isn't counted. It would lie under the less positive charges for a Fermi level below 0.80 eV.", "In HSE06 the host traps a hole by itself, 0.30 eV from the band's edge, so a further one that a defect holds no more than 0.05 eV deeper isn't counted."]}, "run_times": ["search of many r²SCAN relaxations, four at a time, in the small cell, 13 runs (96 atoms): 1,758 to 4,430 s each on 16 vCPUs (AMD EPYC, Intel Xeon).", "r²SCAN relaxation, in the main cell, 79 runs: 72 to 684 s each on 8 vCPUs (AMD EPYC, Intel Xeon).", "HSE06 band edges, in the primitive cell (12 atoms): 27 s on 32 vCPUs (AMD EPYC).", "r²SCAN band edges, in the primitive cell, 2 runs (12 atoms): 8 to 29 s each on 32 vCPUs (AMD EPYC).", "HSE06 relaxation, in the main cell, 57 runs: 7 to 35 s each on one H100.", "r²SCAN relaxation, in the large cell, 7 runs: 5 to 20 s each on one H100.", "PBE0 relaxation, in the main cell, 7 runs: 6 to 13 s each on one H100.", "PBE0 band edges, in the primitive cell (12 atoms): 25 s on 32 vCPUs (AMD EPYC)."]}